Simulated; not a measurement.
{"formula": "Ca4HgBr8", "space_group": "C2/m", "property": "relaxed structure and formation energy", "method": {"name": "r²SCAN+rVV10", "program": "our DFT code"}, "notes": ["The values with spin–orbit coupling rest on a further run, with no atom moved. All the others leave it out. In our tests on six compounds, our DFT code and VASP differed by 0.01 eV per atom on average in the coupling's effect on the formation energy.", "The hull is built from a list of measured and predicted phases of these elements, in the same method. Most of those were relaxed by a learned potential and then loosely by DFT, which in a few left the potential's cell as it was.", "A label such as Ca1 counts that element's sites, in the structure's order.", "The formation energy is relative to fcc Ca, solid Hg and solid Br₂.", "Our list of phases has no other structure of this formula, so none was compared.", "The gap of a halide in r²SCAN+rVV10 is typically 25 to 35% too narrow, by our tests."], "structure": {"cell": {"a": 19.787, "b": 4.234, "c": 13.395, "beta": 129.04}, "sites": [["Ca", "4i", 0.1433, 0, 0.4579], ["Ca", "4i", 0.3379, 0, 0.1724], ["Hg", "2a", 0, 0, 0], ["Br", "4i", 0.0403, 0, 0.755], ["Br", "4i", 0.2881, 0, 0.9175], ["Br", "4i", 0.3303, 0, 0.661], ["Br", "4i", 0.3781, 0, 0.4192]], "relaxed_in": "r²SCAN+rVV10", "before_relaxation": {"source": "a calculated one from the Alexandria database", "space_group": "C2/m", "cell": {"a": 20.699, "b": 4.329, "c": 14.277, "beta": 131.36}, "sites": [["Ca", "4i", 0.1475, 0, 0.4704], ["Ca", "4i", 0.3366, 0, 0.1744], ["Hg", "2a", 0, 0, 0], ["Br", "4i", 0.0401, 0, 0.7356], ["Br", "4i", 0.289, 0, 0.9297], ["Br", "4i", 0.336, 0, 0.6503], ["Br", "4i", 0.3632, 0, 0.4034]]}}, "values": {"formation_energy_eV_per_atom": -2.085, "energy_above_hull_meV_per_atom": 37, "cohesive_energy_eV_per_atom": 3.74, "band_gap_eV": 3.8, "gap_is_direct": false, "least_direct_gap_eV": 3.94, "density_g_per_cm3": 3.81, "volume_Å3_per_atom": 33.52, "magnetic_order": "none", "formation_energy_with_spin_orbit_eV_per_atom": -2.074, "band_gap_with_spin_orbit_eV": 3.81, "least_direct_gap_with_spin_orbit_eV": 3.95, "dimensions_of_bonding": 3, "is_polar": false, "nearest_neighbours_Å": {"Ca–Br": 2.87, "Hg–Br": 3.83}, "neighbours": {"Ca1 and Ca2": "6 Br at 2.87 to 2.90 Å [CaBr₆ octahedron, angles 85 to 95°]", "Hg": "10 Br (2 at 3.83, 4 at 4.14 and 4 at 4.18 Å)", "Br1": "3 Ca at 2.88 Å and 1 Hg at 3.83 Å", "Br2 and Br3": "3 Ca at 2.89 to 2.90 Å and 2 Hg at 4.14 to 4.18 Å", "Br4": "3 Ca at 2.87 Å"}, "lowest_mixture_of_other_formulas": [{"formula": "CaBr2", "space_group": "R-3m", "share_of_atoms": 0.923, "formation_energy_eV_per_atom": -2.298, "structure_is_from": "Alexandria"}, {"formula": "Hg", "share_of_atoms": 0.077}], "energy_above_that_mixture_meV_per_atom": 37}, "notes_on_the_results": {"notes": ["DFT reaches this structure both by itself and after a learned potential has taken the relaxation's first steps. No distortion of lower symmetry was looked for, except any that an order of spins or orbitals brings, so the crystal may be unstable against one.", "Through its 6 Br, Ca1 shares a face with 1 Hg, edges with 4 Ca, and corners with 4 Ca (Ca–Br–Ca 127 to 129°) and 4 Hg. Through its 6 Br, Ca2 shares edges with 4 Ca and 3 Hg, and corners with 4 Ca (Ca–Br–Ca 127 to 129°) and 2 Hg. Through its 10 Br, Hg shares faces with 2 Ca and 2 Hg, edges with 6 Ca, and corners with 12 Ca.", "The CaBr₂ in the mixture lies 7 meV per atom below a measured form, which is in space group Pnnm (COD 4031227).", "No moments survive from a start with parallel spins.", "The band gap is indirect, from the zone-boundary point k = (0.5, 0.5, −0.5) to the zone-boundary point k = (1, 0, 0). The least direct gap lies at the zone-boundary point k = (0.5, 0.5, 0). Here k is in the reciprocal axes of the conventional cell."], "on_the_method": {"known_error": "On compounds with a large volume per atom in our tests, it missed measured formation enthalpies by 0.06 eV per atom and volumes by 1.7% on average. Its competing phases and elements may have used any of our builds. Put on one zero, their energies agreed within 0.13 meV per atom in nine of ten, but about one magnetic run in fifty ended in another state."}}, "run_times": {"relaxation_and_ground_state": ["The learned potential PET-MAD, first guess at the structure, which DFT may not use (13 atoms): 19 s on 4 vCPUs (Intel Xeon).", "Our DFT code, r²SCAN+rVV10 single point, 3 runs (13 atoms, 24 k-points): from 11 s to 32 s (spin-polarised) on 4 vCPUs (Intel Xeon), summing to 73 s.", "Our DFT code, r²SCAN+rVV10 relaxation, 3 runs (13 atoms): from 9 s (24 k-points, 2 steps) to 13 s (24 k-points, 6 steps) on 16 vCPUs (Intel Xeon), summing to 34 s.", "Our DFT code, r²SCAN+rVV10 relaxation (13 atoms, 12 k-points, 5 steps): 28 s on 4 vCPUs (Intel Xeon).", "Our DFT code, r²SCAN+rVV10 single point with band energies, 2 runs (13 atoms, 24 k-points): 12 s (bands at 63 k-points) and 15 s (bands at 42 k-points) on 16 vCPUs (Intel Xeon).", "Our DFT code, r²SCAN+rVV10+SOC single point with band energies (13 atoms, 24 k-points, bands at 11 k-points): 16 s on 16 vCPUs (Intel Xeon).", "Together these used 29 vCPU-minutes."]}}